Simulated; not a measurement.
{"material": "amorphous As₂₀Ge₂₀Se₃₃Te₂₇", "nominal_atomic_percent": {"As": 20.0, "Ge": 20.0, "Se": 33.0, "Te": 27.0}, "how_its_cells_were_made": "A learned potential (a NEP) cooled 6 melts of about 100 atoms (starting temperature 1200 K) at 0.7 K/ps, under 0.3 GPa, and another, PET-MAD, annealed them. VASP, in r²SCAN+rVV10 without spin, then relaxed each glass's atoms and volume at 0 K. The melts were cooled under a load, which was chosen to bring six trial glasses near their measured densities. So fast a quench leaves more disorder than a real glass has, and the composition may really crystallise or unmix.", "cell": "Number 2 of 6. One cell's values scatter about the glass's.", "atoms_in_the_cell": {"As": 20, "Ge": 20, "Se": 33, "Te": 27}, "structure": {"method": "A learned potential's quench, last relaxed in r²SCAN+rVV10 by our DFT code.", "cubic_cell_side_angstrom": 14.656, "positions_angstrom": {"As": [[4.3, 3.66, 2.5], [1.4, 10.51, 3.58], [6.32, 3.03, 3.87], [12.32, 6.36, 4.63], [13.54, 14.51, 5.49], [2.39, 7.28, 8.16], [7.78, 4.94, 3.18], [6.02, 8.02, 1.16], [2.73, 10.57, 14.28], [5.71, 10.57, 4.65], [8.42, 0.85, 7.09], [1.28, 10.61, 8.48], [7.6, 11.74, 14.13], [5.21, 2.93, 13.1], [0.93, 8.81, 6.8], [4.43, 12.61, 5.18], [0.57, 9.35, 14.36], [12.91, 6.46, 11.3], [11.59, 12.81, 5.17], [10.69, 0.28, 8.0]], "Ge": [[3.24, 9.98, 1.96], [6.5, 14.2, 2.34], [7.68, 13.16, 10.77], [0.42, 12.45, 12.45], [8.41, 2.05, 10.94], [5.24, 2.12, 0.77], [12.31, 8.84, 9.09], [2.61, 3.84, 5.54], [1.75, 2.88, 8.93], [14.56, 5.83, 14.46], [9.43, 5.51, 10.36], [1.39, 14.42, 9.09], [7.54, 8.43, 12.58], [12.66, 9.58, 3.3], [12.26, 13.21, 2.79], [4.73, 6.22, 5.83], [12.88, 4.76, 2.79], [2.31, 3.69, 12.33], [11.25, 2.88, 5.39], [7.65, 13.08, 7.12]], "Se": [[10.43, 5.13, 5.44], [3.2, 1.53, 12.64], [0.13, 8.5, 3.06], [5.34, 8.37, 13.53], [13.1, 13.73, 12.26], [3.29, 1.13, 8.54], [11.63, 2.51, 7.67], [5.93, 14.44, 4.64], [13.12, 2.7, 3.95], [0.46, 5.08, 1.99], [8.82, 9.65, 14.22], [14.48, 13.92, 3.34], [7.44, 1.85, 1.91], [11.57, 4.53, 10.75], [5.31, 11.18, 2.29], [12.83, 10.73, 5.39], [6.64, 0.59, 10.27], [4.7, 14.44, 0.82], [1.44, 7.29, 13.43], [2.13, 12.85, 10.76], [4.69, 7.84, 7.53], [14.37, 10.2, 12.26], [4.78, 3.93, 6.59], [3.81, 4.88, 13.71], [8.11, 3.79, 9.35], [0.71, 3.56, 6.92], [11.0, 7.88, 3.32], [2.74, 4.63, 10.17], [9.0, 12.32, 8.95], [2.59, 6.1, 4.77], [2.74, 9.65, 5.4], [11.33, 8.32, 11.19], [3.79, 7.67, 2.0]], "Te": [[8.61, 2.57, 13.41], [13.33, 0.75, 14.21], [5.1, 12.69, 7.71], [9.34, 13.14, 12.72], [5.64, 11.66, 11.26], [11.13, 0.22, 1.08], [0.85, 13.26, 6.73], [14.51, 1.57, 10.15], [8.42, 5.96, 12.74], [8.61, 7.24, 8.53], [8.45, 12.56, 1.89], [13.81, 6.79, 8.7], [7.1, 9.44, 10.23], [12.15, 6.84, 14.39], [14.43, 3.78, 12.84], [2.43, 8.96, 10.17], [11.24, 4.45, 0.78], [12.03, 11.09, 1.33], [9.56, 0.98, 4.7], [1.43, 12.81, 0.14], [6.89, 6.94, 4.6], [10.49, 8.79, 7.23], [2.59, 2.05, 3.7], [10.68, 0.88, 10.56], [8.16, 11.2, 5.34], [13.38, 11.2, 9.06], [6.64, 5.46, 0.85]]}}, "density": {"method": "The volume that VASP's r²SCAN+rVV10 gave after the learned potential's quench.", "known_error": "It was about 4% under the measured density in 32 chalcogenide glasses and films.", "g_per_cm3": 4.75}, "thermal_conductivity": {"method": "Calculated by the harmonic theory of Allen and Feldman, in r²SCAN+rVV10 without spin, by our plane-wave PAW DFT code. That relaxed the cell's atoms again at its volume, to 0.003 eV/Å, and found its force constants by perturbation theory, at 300 eV and Γ. They were interpolated to 4×4×4 wavevectors, with the long-ranged forces of the Born charges. A mode's diffusivity sums its couplings to the others by the heat flux, and we gave that sum's delta function a Gaussian's standard deviation of 0.36 meV, which is four spacings of the lower half of the modes. The modes have Bose–Einstein statistics, and the structure is frozen at every temperature. Anharmonicity, the long free paths of sound waves, any electrons' heat and a film's interfaces are left out.", "known_error": "It usually reads low, and it failed its check on changes. For about 35 chalcogenide glasses and films at room temperature, it gave a median of about 0.75 of the measured value, and 0.6 to 1.15 for eight in ten. Most bulk selenides read about 0.7, as did Ge₂Sb₂Te₅, the best-measured film, while one laboratory's films and two Te-rich glasses mostly read high. It followed the changes among bulk Ge–Ga–Se glasses, but among like tellurides it did worse than assuming none. Other temperatures are unchecked, and many such glasses soften or crystallise below 600 K.", "at_300_k_w_per_m_k": 0.146, "along_x_y_and_z_at_300_k_w_per_m_k": [0.103, 0.17, 0.166], "by_temperature_w_per_m_k": {"100 K": 0.135, "150 K": 0.141, "200 K": 0.144, "250 K": 0.145, "300 K": 0.146, "400 K": 0.147, "500 K": 0.148, "600 K": 0.148}}, "dielectric_response": {"method": "Perturbation theory in r²SCAN+rVV10 by our DFT code, on one shifted k-point, with the ions' part from the harmonic modes at Γ. One soft mode can dominate that part in a cell.", "known_error": "These weren't checked against measurements, and defect levels in a quenched cell's gap can inflate them. In 99 chalcogenide cells the electronic constant was a median 6% above that of a method in VASP, and the static one 9%. In this cell, the program warned that the k-points may be too few for this response.", "electronic_dielectric_constant": 9.54, "static_dielectric_constant": 13.9, "mean_born_charges_e": {"As": 1.08, "Ge": 2.35, "Se": -1.45, "Te": -0.77}}, "run_times": ["r²SCAN+rVV10 relaxation, perturbation theory with a field and Allen–Feldman sums in our DFT code (100 atoms): 1,284 s on 16 vCPUs (AMD EPYC)."]}